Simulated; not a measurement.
{"property": "hyperfine couplings of a paramagnetic defect, as ESR and ENDOR would see them", "host": "α-Al₂O₃", "formula": "Al2O3", "defect": "C on a site of O", "symbol": "C_O", "charge": -1, "spin_S": "1/2", "method": "Every coupling is calculated by DFT, and not measured, in the plane-wave PAW program VASP 6.6.1 (a patched build), with the tensors as in Szász, Hornos, Marsman and Gali (Phys. Rev. B 88, 075202). Each is under its method's name: the screened hybrid HSE06; DD-PBE0, an unscreened hybrid with a share of 1/ε∞ = 0.322 of exact exchange (with ε∞ from r²SCAN in our DFT code); the meta-GGA r²SCAN; or the GGA PBEsol. With less exact exchange a trapped carrier tends to spread further. The cell has 190 sites, on r²SCAN's lattice from our DFT code, with the Γ point alone, a cutoff of 400 eV and the PAW files Al_GW, C and O. The starting structure and the spin came from an earlier search over sites, shapes and spins, in r²SCAN and HSE06 in our DFT code. HSE06 relaxed it at that spin, aiming at forces under 0.05 eV/Å. Each method was then made self-consistent at that one structure and spin, from HSE06's orbitals. The contact term includes VASP's perturbative term for the core's polarisation at C and O, which VASP finds with a GGA's potential in every method. It leaves out the frozen core's polarisation at Al. The calculation is scalar-relativistic, with no spin–orbit coupling, and so has no g shift and no orbital term. It has no vibrations either. Nuclear spins, moments and abundances are from EasySpin's table, after Stone (IAEA INDC(NDS)-0658 and 0650).", "lab_check": "For nuclei other than transition-metal guests' own, the method passed its check against 73 measured couplings of 45 centres: HSE06's median error in a coupling's size was 7%, with 65 within 30%. DD-PBE0's was 7%, r²SCAN's 10% and PBEsol's 19%. HSE06's median error in 16 measured quadrupole couplings' sizes was 8%, and 58 of 71 centres had the point group of their source's model. Signs weren't checked, and many of the measured values were read from abstracts or from others' tables. Another 8 measured centres have no finished calculation.", "known_error": "In tests in HSE06 on a few centres, the largest coupling of the atom with the most spin changed by up to 7% in a cell twice as large (5 centres, in SiC, AlN, Si₃N₄ and HfO₂), by up to 3% with a higher cutoff and finer grids (9 centres), and by under 1% when relaxed further (10). In the first two of those tests, weaker couplings changed by up to 11% and 6%. All of those were at the Γ point. For five more centres in smaller cells of InGaZnO₄, In₂O₃ and ZnO, three of them at a mean-value point, the higher cutoff and finer grids changed none by over 4%. In narrower gaps the spin reaches further, and the errors are larger: for Se⁺ in Si, in PBEsol, 512 sites on a mesh changed the nearest Si's coupling by about 20%, and a weaker one by over a factor of two. Each PAW file was tested on a few small radicals or free ions, against all-electron X2C in PySCF in the same functional, with the coupling's operator by our own code. Each isotope below has VASP's error in a for the worst test with s-like spin, and for the worst with pure p or d spin, whose a comes from polarisation alone, where there was such a test. Those errors are percentages of the all-electron HSE06 value, and a positive one lies on the side away from zero. With p or d spin, much of r²SCAN's and PBEsol's difference from HSE06 in a is this error in the core's treatment, so b and the atoms' spins compare the functionals more fairly. The field gradients weren't tested in that way. Quadrupole couplings of B, Zn, Ga, Ge and In may be somewhat off. Searching 61 defects again, with three times the random moves, found a lower state at 7 of their 183 stable charges (4%).", "definitions": "Couplings are for H = S·A·I, with the state's whole spin S, and include the sign of the isotope's magnetic moment. The isotropic part a is the contact term. The axial part b is half of the dipolar principal value of largest size, so an axial tensor has a + 2b along its axis and a − b across it. At g = 2, 28.0 MHz splits a line by 1 mT. Vzz is the electric field gradient's principal value of largest size, and η is |Vxx − Vyy|/|Vzz|. In the methods other than HSE06, b and Vzz are from the principal values whose axes lie nearest to HSE06's. An atom's spin is the net spin, in electrons, of all the space that is nearer to it than to any other atom, so a vacancy's is shared among its neighbours. The parts by angular momentum are those within its PAW sphere, which misses much of a diffuse orbital and can take in some of a neighbour's. Places are in Å from the defect's middle. They and the axes are in the Cartesian frame of the primitive cell below. A small v is a vacancy.", "notes": ["The quadrupole coupling of Al may be somewhat too small, through its PAW file."], "structure_in_HSE06": {"in_words": "One C lies on a 4-fold site of O, with 4 Al at 1.88 to 1.97 Å.", "atoms_as_element_x_y_z_spin": ["C 0.00 0.00 0.00 0.73", "Al 0.73 -1.51 -0.86 0.02", "Al -1.67 -0.12 0.86 0.02", "Al 0.82 1.22 -1.30 0.03", "Al 0.65 1.32 1.30 0.03"]}, "spin_on_all_atoms_by_element": {"HSE06": {"Al": 0.11, "C": 0.73, "O": 0.16}, "DD-PBE0": {"Al": 0.1, "C": 0.74, "O": 0.16}, "r²SCAN": {"Al": 0.1, "C": 0.74, "O": 0.17}, "PBEsol": {"Al": 0.11, "C": 0.7, "O": 0.19}}, "isotopes": {"¹³C": {"I": "1/2", "γ/2π_MHz/T": 10.708, "natural_abundance_percent": 1.07, "tests_on_radicals": {"with s-like spin": {"all_electron_a_in_HSE06_MHz": 288, "VASP's_error_percent": {"HSE06": 1, "r²SCAN": 9, "PBEsol": 5}}, "with pure p spin": {"all_electron_a_in_HSE06_MHz": 83.2, "VASP's_error_percent": {"HSE06": 5, "r²SCAN": 40, "PBEsol": 19}}, "VASP's_error_in_b_in_HSE06_percent": 3}}, "²⁷Al": {"I": "5/2", "γ/2π_MHz/T": 11.103, "Q_barn": 0.1466, "natural_abundance_percent": 100.0, "tests_on_radicals": {"with s-like spin": {"all_electron_a_in_HSE06_MHz": 640, "VASP's_error_percent": {"HSE06": -1, "r²SCAN": -5, "PBEsol": 0}}, "with pure p spin": {"all_electron_a_in_HSE06_MHz": -118, "VASP's_error_percent": {"HSE06": 4, "r²SCAN": 11, "PBEsol": -4}}, "VASP's_error_in_b_in_HSE06_percent": 0}}, "¹⁷O": {"I": "5/2", "γ/2π_MHz/T": -5.774, "Q_barn": -0.0256, "natural_abundance_percent": 0.038, "tests_on_radicals": {"with s-like spin": {"all_electron_a_in_HSE06_MHz": -275, "VASP's_error_percent": {"HSE06": 3, "r²SCAN": 15, "PBEsol": 6}}, "with pure p spin": {"all_electron_a_in_HSE06_MHz": -58.8, "VASP's_error_percent": {"HSE06": 5, "r²SCAN": 69, "PBEsol": 19}}, "VASP's_error_in_b_in_HSE06_percent": 2}}}, "about_the_shells": "No symmetry was imposed on the runs. The approximate point group has those of the crystal's operations that keep the nearby atoms within 0.07 Å (0.2 Å in a flexible network, if its bonds match), and the main spins and their couplings within 15%, in HSE06 or on a mesh if one was run. Spins and tensors are averaged over it, since the supercell and its k-point often have less symmetry than the defect. Where they split like nuclei by more than that, the group found is too low. A shell is the nuclei of one element that lie about as far from the defect's middle and whose principal values match within about 5% of the largest, by symmetry or by chance. Its values are their mean, and its place, neighbours and axis are those of one of them. Only the defect's own atoms, those with the most spin and the most strongly coupled are given, and none that lies nearly as close to the defect's image in the next cell. The values are for one frozen structure, whose spin can be gathered on fewer atoms than ESR finds. A real centre that hops or tunnels between like distortions shows their average, and one on another of the host's sites may differ.", "approximate_point_group": "C2", "shells": [{"nucleus": "¹³C", "count": 1, "role": "the defect's own and the one with the most spin in HSE06", "place_Å": "0.00 0.00 0.00", "neighbours": "4 Al at 1.88 to 1.97 Å", "spin_on_each_atom": {"HSE06": 0.733, "DD-PBE0": 0.738, "r²SCAN": 0.739, "PBEsol": 0.701}, "spin_in_its_sphere_in_HSE06": {"s": 0.016, "p": 0.36}, "isotropic_a_MHz": {"HSE06": 28.4, "DD-PBE0": 29.1, "r²SCAN": 79.1, "PBEsol": 30.1}, "core's_part_of_a_in_HSE06_MHz": -71.3, "axial_b_MHz": {"HSE06": 64.6, "DD-PBE0": 64.8, "r²SCAN": 66.0, "PBEsol": 61.5}, "principal_values_in_HSE06_MHz": [158, -36.4, -36.1], "axis_of_b_in_HSE06": "0.62 -0.36 0.70"}, {"nucleus": "²⁷Al", "count": 2, "place_Å": "0.82 1.22 -1.30", "from_the_nearest_atom_with_the_most_spin_Å": 1.96, "neighbours": "5 O at 1.87 to 2.10 Å and 1 C at 1.96 Å", "spin_on_each_atom": {"HSE06": 0.031, "DD-PBE0": 0.031, "r²SCAN": 0.028, "PBEsol": 0.03}, "spin_in_its_sphere_in_HSE06": {"s": 0.007, "p": 0.01, "d": 0.006}, "isotropic_a_MHz": {"HSE06": 58.1, "DD-PBE0": 58.5, "r²SCAN": 52.7, "PBEsol": 57.3}, "axial_b_MHz": {"HSE06": 6.45, "DD-PBE0": 6.54, "r²SCAN": 6.2, "PBEsol": 6.04}, "principal_values_in_HSE06_MHz": [71.0, 51.9, 51.4], "axis_of_b_in_HSE06": "0.65 0.56 -0.51", "quadrupole_coupling_eQVzz/h_MHz": {"HSE06": -11.8, "DD-PBE0": -11.9, "r²SCAN": -11.6, "PBEsol": -11.4}, "η_in_HSE06": 0.09}, {"nucleus": "¹⁷O", "count": 2, "place_Å": "-0.90 1.40 -2.16", "from_the_nearest_atom_with_the_most_spin_Å": 2.73, "neighbours": "4 Al at 1.85 to 1.96 Å", "spin_on_each_atom": {"HSE06": 0.04, "DD-PBE0": 0.039, "r²SCAN": 0.041, "PBEsol": 0.044}, "spin_in_its_sphere_in_HSE06": {"s": 0.004, "p": 0.025}, "isotropic_a_MHz": {"HSE06": -30.8, "DD-PBE0": -31.3, "r²SCAN": -33.0, "PBEsol": -28.8}, "core's_part_of_a_in_HSE06_MHz": 3.97, "axial_b_MHz": {"HSE06": -5.58, "DD-PBE0": -5.5, "r²SCAN": -5.97, "PBEsol": -6.12}, "principal_values_in_HSE06_MHz": [-42.0, -25.3, -25.2], "axis_of_b_in_HSE06": "0.28 -0.56 0.78", "quadrupole_coupling_eQVzz/h_MHz": {"HSE06": 2.32, "DD-PBE0": 2.32, "r²SCAN": 2.21, "PBEsol": 2.17}, "η_in_HSE06": 0.45}, {"nucleus": "²⁷Al", "count": 2, "place_Å": "0.73 -1.51 -0.86", "from_the_nearest_atom_with_the_most_spin_Å": 1.88, "neighbours": "1 C at 1.88 Å and 5 O at 1.88 to 2.06 Å", "spin_on_each_atom": {"HSE06": 0.018, "DD-PBE0": 0.018, "r²SCAN": 0.015, "PBEsol": 0.018}, "spin_in_its_sphere_in_HSE06": {"s": -0.001, "p": 0.002, "d": 0.005}, "isotropic_a_MHz": {"HSE06": -12.0, "DD-PBE0": -12.6, "r²SCAN": -17.5, "PBEsol": -10.7}, "axial_b_MHz": {"HSE06": 3.62, "DD-PBE0": 3.68, "r²SCAN": 3.44, "PBEsol": 3.33}, "principal_values_in_HSE06_MHz": [-16.0, -15.4, -4.78], "axis_of_b_in_HSE06": "-0.01 0.51 0.86", "quadrupole_coupling_eQVzz/h_MHz": {"HSE06": -15.8, "DD-PBE0": -16.0, "r²SCAN": -15.5, "PBEsol": -15.1}, "η_in_HSE06": 0.18}, {"nucleus": "¹⁷O", "count": 2, "place_Å": "-2.60 1.30 0.02", "from_the_nearest_atom_with_the_most_spin_Å": 2.9, "neighbours": "4 Al at 1.86 to 1.94 Å", "spin_on_each_atom": {"HSE06": 0.016, "DD-PBE0": 0.016, "r²SCAN": 0.017, "PBEsol": 0.018}, "spin_in_its_sphere_in_HSE06": {"s": 0.001, "p": 0.011}, "isotropic_a_MHz": {"HSE06": -10.4, "DD-PBE0": -10.6, "r²SCAN": -11.3, "PBEsol": -9.42}, "core's_part_of_a_in_HSE06_MHz": 1.75, "axial_b_MHz": {"HSE06": -2.6, "DD-PBE0": -2.56, "r²SCAN": -2.84, "PBEsol": -2.83}, "principal_values_in_HSE06_MHz": [-15.6, -7.86, -7.82], "axis_of_b_in_HSE06": "0.84 -0.52 -0.10", "quadrupole_coupling_eQVzz/h_MHz": {"HSE06": 2.23, "DD-PBE0": 2.23, "r²SCAN": 2.12, "PBEsol": 2.08}, "η_in_HSE06": 0.68}, {"nucleus": "²⁷Al", "count": 2, "place_Å": "3.11 -0.09 3.47", "from_the_nearest_atom_with_the_most_spin_Å": 4.67, "neighbours": "6 O at 1.86 to 1.96 Å", "spin_on_each_atom": {"HSE06": 0.004, "DD-PBE0": 0.003, "r²SCAN": 0.004, "PBEsol": 0.004}, "spin_in_its_sphere_in_HSE06": {"s": 0.001, "p": 0.002, "d": 0.001}, "isotropic_a_MHz": {"HSE06": 8.99, "DD-PBE0": 8.46, "r²SCAN": 10.0, "PBEsol": 11.8}, "axial_b_MHz": {"HSE06": 0.96, "DD-PBE0": 0.93, "r²SCAN": 1.02, "PBEsol": 1.1}, "principal_values_in_HSE06_MHz": [10.9, 8.04, 8.02], "axis_of_b_in_HSE06": "0.74 -0.01 0.67", "quadrupole_coupling_eQVzz/h_MHz": {"HSE06": 1.68, "DD-PBE0": 1.71, "r²SCAN": 1.58, "PBEsol": 1.58}, "η_in_HSE06": 0.16}, {"nucleus": "¹⁷O", "count": 2, "place_Å": "-0.73 -1.52 -2.23", "from_the_nearest_atom_with_the_most_spin_Å": 2.79, "neighbours": "4 Al at 1.84 to 1.99 Å", "spin_on_each_atom": {"HSE06": 0.011, "DD-PBE0": 0.01, "r²SCAN": 0.011, "PBEsol": 0.013}, "spin_in_its_sphere_in_HSE06": {"p": 0.007}, "isotropic_a_MHz": {"HSE06": -3.54, "DD-PBE0": -3.61, "r²SCAN": -3.94, "PBEsol": -3.02}, "core's_part_of_a_in_HSE06_MHz": 1.13, "axial_b_MHz": {"HSE06": -1.79, "DD-PBE0": -1.75, "r²SCAN": -2.0, "PBEsol": -2.06}, "principal_values_in_HSE06_MHz": [-7.13, -1.78, -1.73], "axis_of_b_in_HSE06": "0.08 0.71 0.70", "quadrupole_coupling_eQVzz/h_MHz": {"HSE06": 2.97, "DD-PBE0": 2.98, "r²SCAN": 2.86, "PBEsol": 2.77}, "η_in_HSE06": 0.43}, {"nucleus": "¹⁷O", "count": 2, "place_Å": "2.28 1.33 -0.01", "from_the_nearest_atom_with_the_most_spin_Å": 2.64, "neighbours": "4 Al at 1.80 to 2.09 Å", "spin_on_each_atom": {"HSE06": 0.005, "DD-PBE0": 0.005, "r²SCAN": 0.005, "PBEsol": 0.007}, "spin_in_its_sphere_in_HSE06": {"p": 0.003}, "isotropic_a_MHz": {"HSE06": -1.57, "DD-PBE0": -1.49, "r²SCAN": -1.35, "PBEsol": -1.47}, "core's_part_of_a_in_HSE06_MHz": 0.56, "axial_b_MHz": {"HSE06": -1.25, "DD-PBE0": -1.22, "r²SCAN": -1.33, "PBEsol": -1.37}, "principal_values_in_HSE06_MHz": [-4.07, -0.37, -0.27], "axis_of_b_in_HSE06": "0.73 0.60 -0.33", "quadrupole_coupling_eQVzz/h_MHz": {"HSE06": -1.96, "DD-PBE0": -1.97, "r²SCAN": -1.86, "PBEsol": -1.82}, "η_in_HSE06": 0.91}], "agreement_between_methods": {"about": "Each is against HSE06. The overlap is 1 − Σ|s − s′|/Σ(|s| + |s′|) over all atoms, and is 1 where their spins are the same. The counts and the mean are over the shells above that have a principal value of 5 MHz or more in HSE06, and the mean is of the changes' sizes, in the principal value whose axis lies nearest to that of HSE06's largest.", "DD-PBE0": {"overlap_of_the_atoms'_spins": 0.99, "shells_with_the_same_sign_of_a": "7 of 7", "same_strongest_shell": true, "mean_change_in_the_largest_principal_value_percent": 2}, "r²SCAN": {"overlap_of_the_atoms'_spins": 0.99, "shells_with_the_same_sign_of_a": "7 of 7", "same_strongest_shell": true, "mean_change_in_the_largest_principal_value_percent": 16}, "PBEsol": {"overlap_of_the_atoms'_spins": 0.97, "shells_with_the_same_sign_of_a": "7 of 7", "same_strongest_shell": true, "mean_change_in_the_largest_principal_value_percent": 7}}, "host_crystal": {"space_group": "R-3c", "primitive_cell_Å": ["-4.7596 0.0000 0.0000", "2.3798 -4.1219 0.0000", "-2.3798 1.3740 4.3321"], "supercell_matrix": [[-2, -3, -1], [0, 2, -1], [3, 0, -1]], "nearest_image_Å": 12.7}, "run_times": ["a rough start in PBEsol or PBEsol+U, an HSE06 relaxation, and the couplings in HSE06 and then in the three other methods, in VASP (190 atoms): 3,734 s on 16 vCPUs (AMD EPYC)."]}